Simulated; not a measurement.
{"formula": "YAu2Ga3", "space_group": "C2/m", "property": "Mössbauer parameters", "of": {"nucleus": "197Au"}, "method": {"name": "r²SCAN", "program": "dft", "known_error": "Those of linear gold(I) were 11 to 38% too small, and those of square-planar gold(III) up to 1.9 mm/s off, most of all where the measured one is near zero."}, "notes": ["Spin–orbit coupling is left out, which can move the gradients at and beside Au. In our tests it moved some heavy elements' by next to nothing, and Bi's in Bi₂Se₃ by over half.", "The line was fitted to shifts from −1.47 to +2.45 mm/s, so one outside that range may be further off."], "structure": {"cell": {"a": 16.445, "b": 4.29, "c": 7.192, "beta": 115.03}, "sites": [["Y", "4i", 0.1253, 0, 0.154], ["Au", "4i", 0.2208, 0, 0.7135], ["Au", "4i", 0.4978, 0, 0.1927], ["Ga", "4i", 0.0501, 0, 0.679], ["Ga", "4i", 0.3244, 0, 0.1153], ["Ga", "4i", 0.3343, 0, 0.5185]], "relaxed_in": "r²SCAN", "starting_structure": "a calculated one from the Alexandria database"}, "values": {"sites": {"Au1": {"isomer_shift_mm_per_s": null, "quadrupole_splitting_mm_per_s": 0.81, "Vzz_1e21_V_per_m2": 7.64, "asymmetry": 0.05, "Vzz_axis": "at 68° to its shortest bond (to Ga)"}, "Au2": {"isomer_shift_mm_per_s": null, "quadrupole_splitting_mm_per_s": 1.2, "Vzz_1e21_V_per_m2": 10.7, "asymmetry": 0.62, "Vzz_axis": "along c (towards a neighbouring Au)"}}}, "ground_state": {"method": "r²SCAN", "program": "dft", "energy_above_hull_meV_per_atom": 40, "magnetic_order": "none"}, "notes_on_the_results": {"notes": ["The parameters are for atoms at rest. Velocities are for the γ ray of 77.3 keV. The splitting has the sign of eQVzz, for the ground level's tabulated quadrupole moment Q of +547 mb (Stone, IAEA, INDC(NDS)-0833, 2021). A site's number counts its element's sites in the structure's order.", "At Au1 the isomer shift comes out as +3.77 mm/s.", "At Au2 the isomer shift comes out as +3.94 mm/s.", "By Löwdin's projections in the DFT code, Au1's d orbitals hold 9.51 electrons, and dxy + dx²−y² − (dxz + dyz)/2 − dz² is 0.00, with z along the axis of Vzz; Au2's d orbitals hold 9.57 electrons, and dxy + dx²−y² − (dxz + dyz)/2 − dz² is −0.08, with z along the axis of Vzz. These counts move charge from anions to cations, so they compare only between sites with like neighbours, and to about 0.03 electron. A positive imbalance makes Vzz more positive, but uneven p orbitals, which aren't counted, often outweigh it.", "The isomer shift is against a source in Pt, from the density at the nucleus by a straight line that is fitted to the measured shifts of 12 sites. It misses those by nearly a fifth of their range, so the shift isn't given as a value."]}, "run_times": {"this_property": ["r²SCAN single point with electric field gradients (12 atoms, 972 k-points): 34 s on 16 vCPUs (Intel Xeon).", "r²SCAN single point with electric field gradients on a coarser k-mesh as a check (12 atoms, 384 k-points): 95 s on 4 vCPUs (Intel Xeon).", "r²SCAN single point (12 atoms, 384 k-points): 20 s on 16 vCPUs (AMD EPYC).", "Together these used 21 vCPU-minutes."]}}